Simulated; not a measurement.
{"formula": "Ga3AlAs4", "space_group": "P-43m", "property": "a dopant's or impurity's charge states, levels and formation energy", "of": {"defect": "Fe on Ga's site"}, "series": ["Guests on Ga's site in Ga3AlAs4 (P-43m)", "Fe on Ga's site in different crystals"], "results": {"r²SCAN": {"method": {"name": "r²SCAN supercell at one k-point, searched from several starting structures in PBEsol, corrected for its size, and set against HSE06's band edges, with the energies of the states that are stable or nearly so from a larger supercell of 96 atoms at four k-points", "program": "VASP 6.6.1 for the supercells and the alignment of the band edges, and our DFT code for the host's permittivities, gap in HSE06 and competing phases, with our own scripts for the search, the relaxations and the size correction", "known_error": "As it's run here, against 45 measured levels of 3d metals on a site (19 in Si or Ge), this method was 0.21 eV off on average, or 17% of the gap (101% at worst), and mostly too high, where guessing mid-gap is 24% off. Any that it didn't find in the gap (8) count as at its edge. That missed our pass mark, since it often mistook the change from one guest to another. As it's run here, 30 levels of 3d metals were 0.19 eV from measured ones on average, or 22% of their mean depth, and mostly too high. Any that it didn't find in the gap (1) count as at its edge. The tests of the method as it's run here weren't blind: the calculation, and our rules for which values count, were refined after results on those cases had been seen, though nothing was fitted to them. With earlier builds and no larger supercell, a blind test passed our mark on 28 levels of Ti to Cu, nearly all in tetrahedral semiconductors, whose depths were 0.18 eV from measured ones on average (21% of the mean depth), though both in gaps of over 3.5 eV were 0.8 eV too high. Formation energies were checked only for 8 interstitial 3d metals in Si, and were 0.43 eV (16%) from measured ones on average, and mostly too low.", "formation_energies": "They are VASP's, all lowered by 0.01 eV, which is our DFT code's difference from it on single points at a charge of −1, each with its own elements. That is because VASP's PAW files here are lighter."}, "values": {"host_band_gap_in_HSE06_eV": 1.67, "stable_charges": [0, -1], "transition_levels": [{"charges": "0/-1", "above_valence_band_eV": 0.78, "below_conduction_band_eV": 0.89}], "formation_energy_with_fermi_level_at_valence_band_top_eV": {"0": 0.93, "-1": 1.71, "-2": 3.5}, "formation_energy_with_fermi_level_in_mid_gap_eV": 0.87, "growth_for_these_energies": {"favours_the_defect": "most", "chemical_potentials_from_elements_at_0_K_eV": {"Fe": -0.04, "Ga": -0.73}, "in_equilibrium_with": ["solid FeAs from the Materials Project", "solid GaAs from the Materials Project"]}, "unpaired_electrons": {"0": 5, "-1": 4}, "capture_of_a_carrier": {"check_of_the_relaxation_energy": {"method": "r²SCAN in VASP, on its own structures, corrected for each cell's size", "in_the_first_supercell_at_one_k_point_eV": 0.09, "in_96_atoms_with_four_k_points_eV": 0.09}, "charge_before": 0, "captures": "electron", "zero_phonon_line_eV": 0.89, "relaxation_energy_eV": 0.09, "mean_phonon_energy_meV": null, "huang_rhys_factor": null, "classical_barrier_to_nonradiative_capture_eV": null, "emission_peak_if_radiative_eV": 0.8, "emission_width_at_300_K_eV": 0.16}}, "bader_charges": {"method": "Bader's partition of r²SCAN's density in our DFT code, on VASP's structures and spins, in units of e. They are usually much smaller than formal charges.", "by_the_cell's_charge": {"0": {"guest": 0.86, "atom_that_it_replaces": 0.77, "nearest_neighbours": [{"element": "As", "count": 4, "mean_charge": -1.13, "in_the_perfect_crystal": -1.1}]}, "−1": {"guest": 0.74, "atom_that_it_replaces": 0.77, "nearest_neighbours": [{"element": "As", "count": 4, "mean_charge": -1.17, "in_the_perfect_crystal": -1.1}]}}}, "second_code": {"method": "Our DFT code repeated the stable states in r²SCAN as single points on VASP's structures and spins, with its own PAW files and its own energies of the elements. It then searched each for a lower electronic state, with the spin free and the atoms held. The structures, the band edges, any change in a larger supercell and any hydrogen-like estimate are taken from the first calculation, so those aren't checked.", "levels_above_valence_band": {"(0/−1)": {"VASP_eV": 0.78, "dft_eV": 0.77, "difference_as_percent_of_the_gap": -0.5}}, "formation_energy_from_the_elements_in_mid_gap": {"VASP_eV": 1.57, "dft_eV": 1.56, "difference_as_percent": -0.8}, "search_by_charge": {"0": "It found no state more than 0.05 eV lower.", "−1": "It found no state more than 0.05 eV lower."}}}, "HSE06": {"method": {"name": "HSE06 supercell at one k-point, with the atoms relaxed from where r²SCAN left them after a search in PBEsol, and corrected for its size, with r²SCAN's changes of energy in a larger supercell of 96 atoms at four k-points", "program": "Our DFT code, after the semilocal runs in VASP 6.6.1, with our own scripts for the search, the relaxations and the size correction", "known_error": "As it's run here, against 45 measured levels of 3d metals on a site (19 in Si or Ge), this method was 0.18 eV off on average, or 16% of the gap (101% at worst), where guessing mid-gap is 24% off. Any that it didn't find in the gap (7) count as at its edge. That missed our pass mark, since it often mistook the change from one guest to another. As it's run here, 30 levels of 3d metals were 0.18 eV from measured ones on average, or 21% of their mean depth. Any that it didn't find in the gap (5) count as at its edge. The tests of the method as it's run here weren't blind: the calculation, and our rules for which values count, were refined after results on those cases had been seen, though nothing was fitted to them."}, "values": {"host_band_gap_eV": 1.67, "stable_charges": [0, -1], "transition_levels": [{"charges": "0/-1", "above_valence_band_eV": 0.45, "below_conduction_band_eV": 1.22}], "capture_of_a_carrier": {"check_of_the_relaxation_energy": {"method": "r²SCAN in VASP, on its own structures, corrected for each cell's size", "in_the_first_supercell_at_one_k_point_eV": 0.09, "in_96_atoms_with_four_k_points_eV": 0.09}, "charge_before": 0, "captures": "electron", "zero_phonon_line_eV": 1.22, "relaxation_energy_eV": 0.09, "mean_phonon_energy_meV": null, "huang_rhys_factor": null, "classical_barrier_to_nonradiative_capture_eV": null, "emission_peak_if_radiative_eV": 1.13, "emission_width_at_300_K_eV": 0.16}}}, "DD-RSH-CAM": {"method": {"name": "DD-RSH-CAM supercell at one k-point, with the atoms relaxed from where r²SCAN left them after a search in PBEsol, and corrected for its size, with r²SCAN's changes of energy in a larger supercell of 96 atoms at four k-points", "program": "Our DFT code, after the semilocal runs in VASP 6.6.1, with our own scripts for the search, the relaxations and the size correction", "known_error": "As it's run here, against 42 measured levels of 3d metals on a site (19 in Si or Ge), this method was 0.23 eV off on average, or 19% of the gap (89% at worst), where guessing mid-gap is 24% off. Any that it didn't find in the gap (7) count as at its edge. That missed our pass mark, since it often mistook the change from one guest to another. It gave no value for 3 more. As it's run here, 27 levels of 3d metals were 0.44 eV from measured ones on average, or 51% of their mean depth. We count that as a miss. Any that it didn't find in the gap (7) count as at its edge. It gave no value for 3 more, which may be the harder ones. The tests of the method as it's run here weren't blind: the calculation, and our rules for which values count, were refined after results on those cases had been seen, though nothing was fitted to them."}, "values": {"host_band_gap_eV": 1.89, "stable_charges": [0, -1], "transition_levels": [{"charges": "0/-1", "above_valence_band_eV": 0.49, "below_conduction_band_eV": 1.4}], "capture_of_a_carrier": {"check_of_the_relaxation_energy": {"method": "r²SCAN in VASP, on its own structures, corrected for each cell's size", "in_the_first_supercell_at_one_k_point_eV": 0.09, "in_96_atoms_with_four_k_points_eV": 0.09}, "charge_before": 0, "captures": "electron", "zero_phonon_line_eV": 1.4, "relaxation_energy_eV": 0.11, "mean_phonon_energy_meV": null, "huang_rhys_factor": null, "classical_barrier_to_nonradiative_capture_eV": null, "emission_peak_if_radiative_eV": 1.29, "emission_width_at_300_K_eV": 0.18}}}}, "formation_energy_from_the_elements_in_mid_gap": {"about": "The guest comes from its element at 0 K, and any atom that it replaces returns to its own, so no compound limits their chemical potentials. The Fermi level is in the middle of HSE06's gap, and each method has its own lowest charge there. The elements have r²SCAN's structures and magnetic orders in each method, but for weak moments and moves worth under 0.05 eV, and any change that r²SCAN found in a larger supercell is added in each. Unless it's noted otherwise, the r²SCAN and rev-vdW-DF2 values are VASP's, shifted by our DFT code's difference from it on single points in r²SCAN. The HSE06 value comes from the same code and supercells as its levels, with no dispersion forces. The rev-vdW-DF2 value comes from single points in VASP on r²SCAN's structures and spins, at each charge within 0.5 eV of the lowest in r²SCAN. HSE06's and rev-vdW-DF2's formation energies haven't been checked against measurements. HSE06's value rests on elemental Fe, and a hybrid is poorly suited to a magnetic metal.", "r²SCAN": {"program": "VASP, shifted towards our DFT code", "charge": -1, "energy_eV": 1.56}, "HSE06": {"program": "our DFT code", "charge": -1, "energy_eV": 0.93, "by_charge_with_fermi_level_at_valence_band_top_eV": {"0": 1.31, "−1": 1.76}}, "rev-vdW-DF2": {"program": "VASP, shifted towards our DFT code", "charge": -1, "energy_eV": 1.79}, "agreement": {"on_the_sign": "they agree", "spread_eV": 0.86, "spread_as_percent_of_the_mean_size": 60}}, "explaining_quantities": {"about": "These are for the first supercell, and the charges that came out stable, except those whose energy is only an estimate. Each functional relaxes from the last one's structure, and stops once it's predicted to gain under 8 meV more (16 in r²SCAN, after its first step), so distances may be a few hundredths of an Å off its own minimum, or still the last one's. One k-point can split bonds that should be equal, by as much as 6% for a soft centre in a narrow gap, and so a splitting of that size doesn't show a real distortion. A guest's move off its site may be false too. Orbitals are Kohn–Sham ones at the supercell's one k-point, which misses the band edges, and count from that functional's own valence-band top with no correction for the cell's charge, so they aren't transition levels. The nearest atoms needn't all be bonded.", "host_band_edges_on_r²SCAN's_structure_with_the_mean_potentials_aligned": {"r²SCAN": {"valence_band_top_eV": 0.0, "conduction_band_bottom_eV": 1.28}, "HSE06": {"valence_band_top_eV": -0.18, "conduction_band_bottom_eV": 1.49}}, "host_static_permittivity_in_r²SCAN_principal_values": [12.6, 12.6, 12.6], "r²SCAN": {"moments_and_shares": "within VASP's atomic spheres", "nearest_atoms_of_the_replaced_atom_Å": {"As": [2.46, 2.46, 2.46, 2.46]}, "by_charge": {"0": {"nearest_atoms_Å": {"As": [2.43, 2.43, 2.43, 2.43]}, "guest_off_its_site_Å": 0.0, "largest_move_of_a_host_atom_Å": 0.03, "the_cell's_moment_μB": 5, "moment_on_the_guest_μB": 3.6, "highest_filled_orbital": {"eV": -0.43, "percent_on_the_guest": 12}, "lowest_empty_orbital": {"eV": 0.69, "percent_on_the_guest": 87}}, "-1": {"nearest_atoms_Å": {"As": [2.42, 2.42, 2.42, 2.42]}, "guest_off_its_site_Å": 0.0, "largest_move_of_a_host_atom_Å": 0.04, "the_cell's_moment_μB": 4, "moment_on_the_guest_μB": 3.29, "highest_filled_orbital": {"eV": 0.44, "percent_on_the_guest": 86}, "lowest_empty_orbital": {"eV": 1.34, "percent_on_the_guest": 88}}}}, "HSE06": {"moments_and_shares": "Hirshfeld's and Voronoi's, in our DFT code", "nearest_atoms_of_the_replaced_atom_Å": {"As": [2.46, 2.46, 2.46, 2.46]}, "by_charge": {"0": {"nearest_atoms_Å": {"As": [2.45, 2.45, 2.45, 2.45]}, "guest_off_its_site_Å": 0.0, "largest_move_of_a_host_atom_Å": 0.02, "the_cell's_moment_μB": 5, "moment_on_the_guest_μB": 3.89, "highest_filled_orbital": {"eV": -0.55, "percent_on_the_guest": 5}, "lowest_empty_orbital": {"eV": 1.33, "percent_on_the_guest": 56}}, "-1": {"nearest_atoms_Å": {"As": [2.46, 2.46, 2.46, 2.46]}, "guest_off_its_site_Å": 0.0, "largest_move_of_a_host_atom_Å": 0.04, "the_cell's_moment_μB": 4, "moment_on_the_guest_μB": 3.55, "highest_filled_orbital": {"eV": -0.35, "percent_on_the_guest": 10}, "lowest_empty_orbital": {"eV": 2.27, "percent_on_the_guest": 14}}}}, "DD-RSH-CAM": {"moments_and_shares": "Hirshfeld's and Voronoi's, in our DFT code", "nearest_atoms_of_the_replaced_atom_Å": {"As": [2.46, 2.46, 2.46, 2.46]}, "by_charge": {"0": {"nearest_atoms_Å": {"As": [2.47, 2.47, 2.47, 2.47]}, "guest_off_its_site_Å": 0.01, "largest_move_of_a_host_atom_Å": 0.02, "the_cell's_moment_μB": 5, "moment_on_the_guest_μB": 4.28, "highest_filled_orbital": {"eV": -0.59, "percent_on_the_guest": 3}, "lowest_empty_orbital": {"eV": 1.81, "percent_on_the_guest": 54}}, "-1": {"nearest_atoms_Å": {"As": [2.5, 2.5, 2.5, 2.5]}, "guest_off_its_site_Å": 0.0, "largest_move_of_a_host_atom_Å": 0.04, "the_cell's_moment_μB": 4, "moment_on_the_guest_μB": 3.77, "highest_filled_orbital": {"eV": -0.39, "percent_on_the_guest": 7}, "lowest_empty_orbital": {"eV": 2.36, "percent_on_the_guest": 3}}}}}, "structure": {"host": {"relaxed_in": "r²SCAN", "relaxed_by": "our DFT code", "cell": {"a": 5.671}, "sites": [["Ga", "3c", 0, 0.5, 0.5], ["Al", "1a", 0, 0, 0], ["As", "4e", 0.2498, 0.2498, 0.2498]], "starting_structure": "an ordered model of a disordered alloy, made by putting other elements into a structure from the Materials Project or the Crystallography Open Database and relaxing it with the learned potential PET-OMat"}, "defect_in_r²SCAN": {"supercell_vectors_Å": [[-5.671, -5.671, 5.671], [-5.671, 5.671, 5.671], [-5.671, 0.0, -11.342]], "the_16_nearest_atoms_from_the_guest_by_charge_Å": {"0": [["As", 1.4, -1.4, -1.4], ["As", -1.4, -1.41, 1.4], ["As", -1.4, 1.4, -1.41], ["As", 1.4, 1.41, 1.4], ["Ga", -2.83, -0.01, 2.83], ["Al", 0.0, 2.83, 2.83], ["Al", 0.0, -2.83, 2.83], ["Al", 0.0, 2.83, -2.83], ["Ga", -2.83, -2.84, 0.0], ["Ga", -2.83, 2.84, -0.01], ["Al", 0.0, -2.83, -2.84], ["Ga", 2.84, 0.0, 2.83], ["Ga", 2.84, -2.84, 0.0], ["Ga", 2.84, -0.01, -2.84], ["Ga", -2.83, 0.0, -2.84], ["Ga", 2.84, 2.84, 0.0]], "-1": [["As", 1.39, -1.41, -1.39], ["As", -1.4, -1.42, 1.39], ["As", 1.4, 1.41, 1.39], ["As", -1.4, 1.41, -1.4], ["Ga", -2.82, -0.04, 2.81], ["Ga", 2.82, 0.02, 2.81], ["Al", 0.02, 2.83, 2.81], ["Ga", -2.82, 0.02, -2.82], ["Ga", 2.82, -0.04, -2.82], ["Al", -0.02, 2.83, -2.82], ["Ga", -2.83, 2.83, -0.03], ["Al", -0.02, -2.84, 2.82], ["Ga", 2.83, 2.83, 0.02], ["Al", 0.02, -2.83, -2.83], ["Ga", 2.83, -2.84, -0.04], ["Ga", -2.83, -2.84, 0.03]]}}}, "notes": {"on all the methods": ["Charges from +3 to −3 were calculated, in a supercell of 48 atoms whose images lie 9.8 Å apart. There, at one mean-value k-point, away from Γ, VASP relaxed 59 defect structures with PBEsol, and then, with r²SCAN, the best at each charge that the defect held. A relaxation stops, often at its first step in the second functional, once it is predicted to gain under 4 meV more in the first or 8 meV in the second (16 after its first step), and that gain is counted. One that runs out of steps may have up to 50 meV left. The size correction (after Kumagai and Oba) uses a static permittivity of 12.6. Of the structures in PBEsol, 24 began from random distortions, at charges of +1, 0, −1 and −2. Where PBEsol left other forms near the best there, the lowest few were relaxed in r²SCAN too. That stage found no clearly lower state that is counted.", "Only the nearest neighbours are listed, so longer bonds may be left out.", "Every value leaves out spin–orbit coupling, which in r²SCAN narrows the host's gap by 0.10 eV (8%).", "The host was relaxed with its symmetry kept. On a coarser k-mesh that both codes took, VASP's gap with the supercell's PAW files differs from our DFT code's in HSE06 by −0.017 eV (−1.0%), and in DD-RSH-CAM by −0.084 eV (−4.5%). The conduction-band bottom is set by our DFT code's gap, so depths below it from VASP's cells would change by as much against VASP's own.", "DD-RSH-CAM's share of exact exchange comes from the electronic permittivity in r²SCAN, and wasn't made self-consistent. Fitted to the screening in the random-phase approximation on r²SCAN's bands, its inverse range is 1.20 Å⁻¹.", "The search can still miss a lower structure. In 91 settled defects of a random sample, twelve further random starting structures at each charge that they held lowered the least energy at some Fermi level by over 0.1 eV in 11, in r²SCAN's first supercell. The median of those falls was 0.4 eV (17% of the gap), and the largest 1.9 eV. Counting unstable charges too, 27 of 424 states fell by over 0.1 eV. This record's values include no such further random structures.", "To scale any error here, 0.1 eV is 6% of this crystal's gap in HSE06. The tests and other runs of ours that the methods' notes cite mostly used earlier builds of the programs."], "on r²SCAN": ["Aligned by the mean electrostatic potential, HSE06's valence-band top lies 0.18 eV below r²SCAN's, and its conduction-band bottom 0.21 eV above r²SCAN's, whose gap is 1.28 eV with the supercell's settings. Unless it is said below, a deep level stays put while those edges move, so its depth changes by that edge's shift.", "With r²SCAN, VASP also relaxed the states that are stable or nearly so in a larger supercell, of 96 atoms whose images lie 13.9 Å apart, and corrected them likewise. That changed their energies by −0.11 eV at 0, −0.06 eV at −1 and −0.09 eV at −2. In that cell they and the perfect crystal were last relaxed with four k-points in place of one, which by itself changed their energies by up to 0.03 eV. The results include those changes, while the structures and the relaxation that follows a capture are the first cell's. Any other charge takes the change of the nearest one that was repeated. Counting from the valence-band top, the first cell alone gave (0/−1) at 0.73 eV.", "No positive state was found to be stable in the gap (though the crossing (+1/0) lies only 0.37 eV inside the valence band).", "At a charge of −1, with four unpaired electrons and 93% of the atoms' spin on one Fe, it has 4 As at 2.42 Å, where Ga had 4 As at 2.46 Å. At a charge of 0, with five unpaired electrons and 85% of the atoms' spin on one Fe, it has 4 As at 2.43 Å, where Ga had 4 As at 2.46 Å.", "These energies put the crystal 3 meV per atom above its competing phases of other formulas, which is within the functional's error, so it is taken as level with them, which narrows the chemical potentials' range or fixes them.", "At a charge of 0 the defect can capture an electron from the conduction-band bottom, which frees 0.89 eV. The atoms then move, by 1.0 amu^½ Å in mass-weighted distance, and give 0.09 eV to phonons, so the emission peaks at 0.80 eV. Of that relaxation, 0.03 eV is the correction for the cell's size, mostly for the ions' polarisation beyond it. The motion and its forces are only those within the cell. They relax too little within the cell for the phonons' energy to be told from noise, but by a classical estimate the band is 0.16 eV wide at half its height at 300 K. As it came, that energy is 29 meV, for a Huang–Rhys factor of 3.1, which is only for information. The two states' parabolas cross 1.8 eV up, which is the classical barrier to capture without light. Any error in HSE06's gap passes into these energies. This isn't the light of a transition within Fe's own d or f shells, which wasn't calculated. With so little relaxation the barrier can't be told from noise either. In our tests of an earlier version of this method in GaN, emission peaks were 0.15 to 0.9 eV too low, or 4 to 26% of its gap.", "Where Fe has a partly filled d or f shell, its levels are less sure, since r²SCAN misplaces such a shell.", "With the Fermi level at the valence-band top, the formation energy is 3.24 eV at a charge of +3 and 2.18 eV at +2. By these runs those charges are never stable, and in a larger cell the defect may not keep them.", "The chemical potentials rest on energies at 0 K in r²SCAN, by our DFT code, of the elements, the host and any competing phases, each relaxed within its symmetry and searched for lower magnetic states in small cells. Those phases were picked from lists of known and predicted crystals by earlier calculations and learned potentials' estimates, so one may have been missed. Unmeasured cells that seem to be only the host with a little of the guest weren't counted.", "The formation energy depends only on the difference between the two chemical potentials, and other pairs may give the same."], "on HSE06": ["Our DFT code then relaxed the perfect cell and six of the defect's structures in HSE06, on the same lattice. The perfect cell's atoms hardly moved. The valence-band top and the gap of 1.67 eV are HSE06's by our DFT code for the crystal's own cell, whose atoms were relaxed likewise, but on a k-mesh and with its symmetry kept. That hardly changed the gap.", "At each structure's end our DFT code searched for a lower electronic state, with the net spin free. The atoms were held in that search, so it can miss a state that is lower only once they have moved. For the states that count it found none more than 0.03 eV lower.", "With r²SCAN, VASP also relaxed the states that are stable or nearly so in a larger supercell, of 96 atoms whose images lie 13.9 Å apart, and corrected them likewise. That changed their energies by −0.11 eV at 0, −0.06 eV at −1 and −0.09 eV at −2. In that cell they and the perfect crystal were last relaxed with four k-points in place of one, which by itself changed their energies by up to 0.03 eV. HSE06 wasn't run in that cell, and its energies at those charges are given the same changes. Any other charge takes the change of the nearest one that was repeated.", "As the Fermi level rises through the gap, the defect's charge goes from 0 to −1. (0/−1) lies 0.45 eV above the valence-band top and 1.22 eV below the conduction-band bottom. No positive state was found to be stable in the gap.", "Counting from the valence-band top, the study from r²SCAN's energies, in the same gap, has (0/−1) at 0.78 eV.", "At a charge of −1, with four unpaired electrons and 89% of the atoms' spin on one Fe, it has 4 As at 2.46 Å, where Ga had 4 As at 2.46 Å. At a charge of 0, with five unpaired electrons and 78% of the atoms' spin on one Fe, it has 4 As at 2.45 Å, where Ga had 4 As at 2.46 Å.", "The defect's own relaxation in HSE06 gained 0.05 eV at +3, 0.02 eV at +2, 0.04 eV at +1, 0.01 eV at 0, 0.03 eV at −1 and 0.03 eV at −2.", "At a charge of 0 the defect can capture an electron from the conduction-band bottom, which frees 1.22 eV. The atoms then move, by 1.0 amu^½ Å in mass-weighted distance, and give 0.09 eV to phonons, so the emission peaks at 1.13 eV. Of that relaxation, 0.03 eV is the correction for the cell's size, mostly for the ions' polarisation beyond it. The motion and its forces are only those within the cell. They relax too little within the cell for the phonons' energy to be told from noise, but by a classical estimate the band is 0.16 eV wide at half its height at 300 K. As it came, that energy is 32 meV, for a Huang–Rhys factor of 3.0, which is only for information. The two states' parabolas cross 3.4 eV up, which is the classical barrier to capture without light. Any error in HSE06's gap passes into these energies. This isn't the light of a transition within Fe's own d or f shells, which wasn't calculated. With so little relaxation the barrier can't be told from noise either. This hybrid's light, as it's calculated here, wasn't checked against measurement.", "Where Fe has a partly filled d or f shell, its levels are less sure, since its starting structures and spins come from semilocal functionals, and a hybrid too can misplace such a shell."], "on DD-RSH-CAM": ["Our DFT code then relaxed the perfect cell and six of the defect's structures in DD-RSH-CAM, on the same lattice. The perfect cell's atoms moved by up to 0.01 Å, which gained 0.01 eV, and the defect's structures were given the same moves beforehand. The valence-band top and the gap of 1.89 eV are DD-RSH-CAM's by our DFT code for the crystal's own cell, whose atoms were relaxed likewise, but on a k-mesh and with its symmetry kept. That widened the gap by 0.01 eV. DD-RSH-CAM's share of exact exchange falls from 100% at short range to 9% at long range, which is the inverse of the crystal's electronic permittivity, and is half way between at 0.4 Å.", "At each structure's end our DFT code searched for a lower electronic state, with the net spin free. The atoms were held in that search, so it can miss a state that is lower only once they have moved. For the states that count it found none more than 0.03 eV lower.", "With r²SCAN, VASP also relaxed the states that are stable or nearly so in a larger supercell, of 96 atoms whose images lie 13.9 Å apart, and corrected them likewise. That changed their energies by −0.11 eV at 0, −0.06 eV at −1 and −0.09 eV at −2. In that cell they and the perfect crystal were last relaxed with four k-points in place of one, which by itself changed their energies by up to 0.03 eV. DD-RSH-CAM wasn't run in that cell, and its energies at those charges are given the same changes. Any other charge takes the change of the nearest one that was repeated.", "As the Fermi level rises through the gap, the defect's charge goes from 0 to −1. (0/−1) lies 0.49 eV above the valence-band top and 1.40 eV below the conduction-band bottom. No positive state was found to be stable in the gap.", "Counting from the valence-band top, the study from r²SCAN's energies, in HSE06's gap of 1.7 eV, has (0/−1) at 0.78 eV. That puts (0/−1) 0.89 eV below HSE06's conduction-band bottom.", "At a charge of −1, with four unpaired electrons and 94% of the atoms' spin on one Fe, it has 4 As at 2.50 Å, where Ga had 4 As at 2.46 Å. At a charge of 0, with five unpaired electrons and 86% of the atoms' spin on one Fe, it has 4 As at 2.47 Å, where Ga had 4 As at 2.46 Å.", "In DD-RSH-CAM some of the charge is in a band at a charge of +3, +2, +1 and −2, so those are left out.", "The defect's own relaxation in DD-RSH-CAM gained 0.03 eV at 0 and 0.10 eV at −1.", "At a charge of 0 the defect can capture an electron from the conduction-band bottom, which frees 1.40 eV. The atoms then move, by 1.1 amu^½ Å in mass-weighted distance, and give 0.11 eV to phonons, so the emission peaks at 1.29 eV. Of that relaxation, 0.04 eV is the correction for the cell's size, mostly for the ions' polarisation beyond it. The motion and its forces are only those within the cell. They relax too little within the cell for the phonons' energy to be told from noise, but by a classical estimate the band is 0.18 eV wide at half its height at 300 K. As it came, that energy is 32 meV, for a Huang–Rhys factor of 3.4, which is only for information. The two states' parabolas cross 3.9 eV up, which is the classical barrier to capture without light. Any error in DD-RSH-CAM's gap passes into these energies. This isn't the light of a transition within Fe's own d or f shells, which wasn't calculated. With so little relaxation the barrier can't be told from noise either. This hybrid's light, as it's calculated here, wasn't checked against measurement.", "Where Fe has a partly filled d or f shell, its levels are less sure, since its starting structures and spins come from semilocal functionals, and a hybrid too can misplace such a shell."]}, "run_times": ["HSE06 single point, with a search for lower states, in our DFT code, 2 runs (48 atoms): 221 to 510 s each on 8 vCPUs (AMD EPYC, Intel Xeon).", "HSE06 relaxation, with a search for lower states, in our DFT code, 7 runs (48 atoms): 96 to 946 s each on 8 vCPUs (AMD EPYC, Intel Xeon).", "HSE06 band edges of the host in our DFT code, 2 runs (8 atoms): 16 to 22 s each on 16 vCPUs (AMD EPYC, Intel Xeon).", "HSE06 relaxation of the host's own cell in our DFT code (8 atoms): 14 s on 8 vCPUs (AMD EPYC).", "DD-RSH-CAM single point, with a search for lower states, in our DFT code, 2 runs (48 atoms): 241 to 1,261 s each on 8 vCPUs (AMD EPYC).", "DD-RSH-CAM relaxation, with a search for lower states, in our DFT code, 7 runs (48 atoms): 134 to 4,686 s each on 8 vCPUs (AMD EPYC, Intel Xeon).", "DD-RSH-CAM band edges of the host in our DFT code, 2 runs (8 atoms): 21 to 25 s each on 16 vCPUs (AMD EPYC, Intel Xeon).", "DD-RSH-CAM relaxation of the host's own cell in our DFT code (8 atoms): 29 s on 8 vCPUs (Intel Xeon).", "HSE06 single point of a reference in our DFT code, 2 runs (1 to 4 atoms): 28 to 43 s each on 8 vCPUs (AMD EPYC).", "r²SCAN single point, with a search for lower states, in our DFT code, 3 runs (48 atoms): 50 to 200 s each on 8 vCPUs (AMD EPYC, Intel Xeon).", "r²SCAN single point of a reference in our DFT code, 2 runs (1 to 4 atoms): 4 s each on 8 vCPUs (AMD EPYC)."]}